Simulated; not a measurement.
{"formula": "MgAg7Zn2Sb2", "space_group": "Cmmm", "property": "Mössbauer parameters", "of": {"nucleus": "121Sb"}, "method": {"name": "r²SCAN", "program": "dft", "known_error": "In our tests its isomer shifts missed 16 measured ones by 0.5 mm/s on average, and its quadrupole couplings missed 83 measured ones of various elements, three of them Sb's, by 10% in the median."}, "notes": ["The parameters are for atoms at rest. Velocities are for the γ ray of 37.13 keV. The coupling is eQVzz, for the ground level's tabulated quadrupole moment Q of −543 mb (Stone, IAEA, INDC(NDS)-0833, 2021).", "The isomer shift is against InSb, from the density at the nucleus by a straight line that is fitted to the measured shifts of 16 sites. In our tests that line put InSb itself at +0.47 mm/s, and not at zero. How well it ranks similar crystals hasn't been tested.", "Spin–orbit coupling is left out, which can move the gradients at and beside Sb. In our tests it moved some heavy elements' by next to nothing, and Bi's in Bi₂Se₃ by over half."], "caution": "Some of these results are doubtful; see the notes after them.", "values": {"sites": {"Sb": {"isomer_shift_mm_per_s": -0.89, "quadrupole_coupling_mm_per_s": 1.79, "Vzz_1e21_V_per_m2": -4.08, "asymmetry": 0.28, "Vzz_axis": "along b (towards a neighbouring Zn)"}}}, "structure": {"cell": {"a": 5.818, "b": 5.889, "c": 13.189}, "sites": [["Mg", "2a", 0, 0, 0], ["Ag", "2b", 0.5, 0, 0], ["Ag", "4h", 0.264, 0, 0.5], ["Ag", "8m", 0.25, 0.25, 0.1566], ["Zn", "4l", 0, 0.5, 0.3182], ["Sb", "4k", 0, 0, 0.3191]], "relaxed_in": "r²SCAN", "starting_structure": "a calculated one from the Alexandria database"}, "ground_state": {"method": "r²SCAN", "program": "dft", "energy_above_hull_meV_per_atom": 120, "magnetic_order": "none"}, "notes_on_the_results": {"notes": ["At Sb, a coarser mesh of k-points changes the quadrupole coupling by 0.16 mm/s.", "By Löwdin's projections, Sb's valence shell holds 1.84 s and 4.16 p electrons, of which the p orbital along the axis of Vzz holds 1.42 electrons, and the two across it 1.37 each on average. These counts move charge from anions to cations, so they compare only between sites with like neighbours, and to about 0.03 electron. In our tests an imbalance of under 0.2 electron followed the gradient poorly. In a few test crystals an s electron was worth about −19 mm/s of shift, and a p electron +1."]}, "run_times": {"this_property": ["r²SCAN single point with electric field gradients, 2 runs (12 atoms): 8 s (432 k-points) and 13 s (864 k-points) on 16 vCPUs (AMD EPYC).", "r²SCAN single point (12 atoms, 432 k-points): 20 s on 16 vCPUs (Intel Xeon).", "Together these used 11 vCPU-minutes."]}}